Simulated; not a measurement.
{"material": "amorphous Ga₀.₈Y₀.₂O₁.₅ on 4H-SiC", "family": "amorphous insulators on GaN and silicon carbide", "design": {"channel": "4H-SiC", "host": "Ga", "guest": "Y", "share": 0.2, "nitrogen": 0}, "what": "one periodic stack of amorphous Ga₀.₈Y₀.₂O₁.₅ and 4H-SiC(0001), with two interfaces", "formula": "Ga35Y9C120H24O78Si120", "method": "Quenched from the melt with the learned potential PET-MAD, and partly relaxed in r²SCAN with the channel's inner planes held. The barriers use this stack's line-up, HSE06 edges for the channel, and dielectric-dependent PBE0 edges for the vibrating glass. The channel is two mirrored halves, whose backs are capped with hydrogen and face each other across a gap.", "check_against_measurements": {"summary": "Barriers for holes were compared with 18 photoemission values from three groups, mostly of simple oxides on GaN. A change of insulator within one group's values was 0.63 eV off, against 1.03 eV for predicting no change, but among the metal oxides alone it was hardly better than predicting no change. Barriers for electrons failed the same check (1.6 eV off, no better than no change), and oxynitrides, the interface's own dipole and the other properties are unchecked.", "properties": {"barrier for holes": {"bar": "missed, with an error in a change of 0.63 eV, where 0.5 was allowed and predicting no change gives 1.03", "least_change_taken_as_resolved": "0.65 eV"}}, "failed": {"barrier for electrons": "an error in a change of 1.63 eV, against a bar of 0.50 and 1.60 for predicting no change"}}, "known_limit": "Against 12 measured cases on GaN and SiC, ten of this method's conduction edges were within about 0.8 eV, as often high as low. MgO's was about 3 eV too low, and that of an oxide of Al and Ti 1.5 eV too high. So a change in the barrier for electrons between insulators was no better than predicting none.", "caveats": ["By our own rule, a cell is partly crystallised if its cations' strongest Bragg peak is over half a perfect crystal's. Glassy ones have 0.15 to 0.4 of it, and some lie between.", "The hybrid's gaps of these glasses can miss those of real films by about 2 eV either way. Silica's is 9.9 eV against a measured 8.9 (Afanas'ev and Stesmans, 2000), and MgO's barriers on GaN are 2.3 eV for holes and 0.1 for electrons, against a measured 1.2 and 2.8 (Supardan and colleagues, 2019)."], "quench_ps": 13.8, "partly_crystallised": false, "strongest_bragg_peak_of_the_cations": 0.218, "barriers_ev": {"electrons": -0.642, "holes": 2.412}, "r2scan_gap_at_one_k_point_ev": 2.16, "largest_force_left_ev_angstrom": 0.051, "structure_from_learned_potential": {"lattice_angstrom": [[9.228, 5.328, 0.0], [-9.228, 5.328, 0.0], [0.0, 0.0, 45.107]], "sites_fractional": [["Si", 0.0018, 0.5055, 0.6056], ["Si", 0.1675, 0.8351, 0.6085], ["Si", 0.0001, 0.0008, 0.6065], ["Si", 0.1686, 0.3342, 0.6081], ["Si", 0.3364, 0.6675, 0.6087], ["Si", 0.332, 0.1677, 0.6074], ["Si", 0.5025, 0.5018, 0.6075], ["Si", 0.6661, 0.8334, 0.6074], ["Si", 0.5036, 0.0038, 0.6088], ["Si", 0.6695, 0.3376, 0.6077], ["Si", 0.8359, 0.6713, 0.609], ["Si", 0.8381, 0.1761, 0.6069], ["C", 0.1716, 0.671, 0.5941], ["C", 0.3345, 0.0015, 0.5944], ["C", 0.1662, 0.1675, 0.5931], ["C", 0.3354, 0.5017, 0.5943], ["C", 0.5004, 0.8347, 0.5942], ["C", 0.5007, 0.3342, 0.5942], ["C", 0.6688, 0.6685, 0.5937], ["C", 0.8332, 0.0031, 0.5943], ["C", 0.6685, 0.1705, 0.5937], ["C", 0.834, 0.5044, 0.5933], ["C", 0.0016, 0.835, 0.5938], ["C", 0.0047, 0.339, 0.5931], ["Si", 0.1682, 0.6678, 0.5519], ["Si", 0.3333, 0.0, 0.5522], ["Si", 0.1665, 0.1667, 0.5516], ["Si", 0.3336, 0.5004, 0.5521], ["Si", 0.4996, 0.8332, 0.5521], ["Si", 0.5001, 0.3335, 0.552], ["Si", 0.6672, 0.6668, 0.5519], ["Si", 0.8329, 0.0004, 0.5519], ["Si", 0.6666, 0.1673, 0.5519], ["Si", 0.8331, 0.5008, 0.5517], ["Si", 0.0002, 0.8332, 0.5519], ["Si", 0.0009, 0.3342, 0.5515], ["C", 0.1667, 0.5, 0.5379], ["C", 0.3333, 0.8333, 0.5379], ["C", 0.1667, 1.0, 0.5379], ["C", 0.3333, 0.3333, 0.5379], ["C", 0.5, 0.6667, 0.5379], ["C", 0.5, 0.1667, 0.5379], ["C", 0.6667, 0.5, 0.5379], ["C", 0.8333, 0.8333, 0.5379], ["C", 0.6667, 1.0, 0.5379], ["C", 0.8333, 0.3333, 0.5379], ["C", 0.0, 0.6667, 0.5379], ["C", 0.0, 0.1667, 0.5379], ["Si", 0.1667, 0.5, 0.4959], ["Si", 0.3333, 0.8333, 0.4959], ["Si", 0.1667, 1.0, 0.4959], ["Si", 0.3333, 0.3333, 0.4959], ["Si", 0.5, 0.6667, 0.4959], ["Si", 0.5, 0.1667, 0.4959], ["Si", 0.6667, 0.5, 0.4959], ["Si", 0.8333, 0.8333, 0.4959], ["Si", 0.6667, 1.0, 0.4959], ["Si", 0.8333, 0.3333, 0.4959], ["Si", 0.0, 0.6667, 0.4959], ["Si", 0.0, 0.1667, 0.4959], ["C", 0.1667, 0.6667, 0.4819], ["C", 0.3333, 0.0, 0.4819], ["C", 0.1667, 0.1667, 0.4819], ["C", 0.3333, 0.5, 0.4819], ["C", 0.5, 0.8333, 0.4819], ["C", 0.5, 0.3333, 0.4819], ["C", 0.6667, 0.6667, 0.4819], ["C", 0.8333, 0.0, 0.4819], ["C", 0.6667, 0.1667, 0.4819], ["C", 0.8333, 0.5, 0.4819], ["C", 0.0, 0.8333, 0.4819], ["C", 0.0, 0.3333, 0.4819], ["Si", 0.1667, 0.6667, 0.4401], ["Si", 0.3333, 0.0, 0.4401], ["Si", 0.1667, 0.1667, 0.4401], ["Si", 0.3333, 0.5, 0.4401], ["Si", 0.5, 0.8333, 0.4401], ["Si", 0.5, 0.3333, 0.4401], ["Si", 0.6667, 0.6667, 0.4401], ["Si", 0.8333, 0.0, 0.4401], ["Si", 0.6667, 0.1667, 0.4401], ["Si", 0.8333, 0.5, 0.4401], ["Si", 0.0, 0.8333, 0.4401], ["Si", 0.0, 0.3333, 0.4401], ["C", 1.0, 0.5, 0.4262], ["C", 0.1667, 0.8333, 0.4262], ["C", 0.0, 0.0, 0.4262], ["C", 0.1667, 0.3333, 0.4262], ["C", 0.3333, 0.6667, 0.4262], ["C", 0.3333, 0.1667, 0.4262], ["C", 0.5, 0.5, 0.4262], ["C", 0.6667, 0.8333, 0.4262], ["C", 0.5, 1.0, 0.4262], ["C", 0.6667, 0.3333, 0.4262], ["C", 0.8333, 0.6667, 0.4262], ["C", 0.8333, 0.1667, 0.4262], ["Si", 1.0, 0.5, 0.3843], ["Si", 0.1667, 0.8333, 0.3843], ["Si", 0.0, 0.0, 0.3843], ["Si", 0.1667, 0.3333, 0.3843], ["Si", 0.3333, 0.6667, 0.3843], ["Si", 0.3333, 0.1667, 0.3843], ["Si", 0.5, 0.5, 0.3843], ["Si", 0.6667, 0.8333, 0.3843], ["Si", 0.5, 1.0, 0.3843], ["Si", 0.6667, 0.3333, 0.3843], ["Si", 0.8333, 0.6667, 0.3843], ["Si", 0.8333, 0.1667, 0.3843], ["C", 0.1667, 0.6667, 0.3703], ["C", 0.3333, 0.0, 0.3703], ["C", 0.1667, 0.1667, 0.3703], ["C", 0.3333, 0.5, 0.3703], ["C", 0.5, 0.8333, 0.3703], ["C", 0.5, 0.3333, 0.3703], ["C", 0.6667, 0.6667, 0.3703], ["C", 0.8333, 0.0, 0.3703], ["C", 0.6667, 0.1667, 0.3703], ["C", 0.8333, 0.5, 0.3703], ["C", 0.0, 0.8333, 0.3703], ["C", 0.0, 0.3333, 0.3703], ["H", 0.1667, 0.6667, 0.3466], ["H", 0.3333, 0.0, 0.3466], ["H", 0.1667, 0.1667, 0.3466], ["H", 0.3333, 0.5, 0.3466], ["H", 0.5, 0.8333, 0.3466], ["H", 0.5, 0.3333, 0.3466], ["H", 0.6667, 0.6667, 0.3466], ["H", 0.8333, 0.0, 0.3466], ["H", 0.6667, 0.1667, 0.3466], ["H", 0.8333, 0.5, 0.3466], ["H", 0.0, 0.8333, 0.3466], ["H", 0.0, 0.3333, 0.3466], ["Si", 0.0026, 0.5061, 0.999], ["Si", 0.1665, 0.8365, 0.0], ["Si", 0.9978, 0.0007, 0.9994], ["Si", 0.1621, 0.3342, 0.9986], ["Si", 0.3307, 0.6717, 0.0029], ["Si", 0.3293, 0.1648, 0.9998], ["Si", 0.4951, 0.5067, 0.9992], ["Si", 0.6649, 0.8353, 0.0002], ["Si", 0.5007, 0.0015, 0.999], ["Si", 0.664, 0.3318, 0.9982], ["Si", 0.8299, 0.6677, 0.9986], ["Si", 0.8301, 0.1717, 0.9995], ["C", 0.1635, 0.6698, 0.0147], ["C", 0.3338, 0.0013, 0.0138], ["C", 0.1639, 0.1681, 0.0132], ["C", 0.3286, 0.501, 0.0139], ["C", 0.5006, 0.8362, 0.0146], ["C", 0.4978, 0.3372, 0.012], ["C", 0.6643, 0.6681, 0.0138], ["C", 0.832, 0.0038, 0.0129], ["C", 0.6645, 0.1683, 0.0139], ["C", 0.8321, 0.5009, 0.012], ["C", 0.9979, 0.8344, 0.0136], ["C", 0.9979, 0.3366, 0.0132], ["Si", 0.1654, 0.6669, 0.0562], ["Si", 0.3335, 0.0001, 0.0556], ["Si", 0.166, 0.1668, 0.0554], ["Si", 0.3325, 0.4995, 0.0558], ["Si", 0.5007, 0.8342, 0.0561], ["Si", 0.4999, 0.3342, 0.055], ["Si", 0.6662, 0.6667, 0.0556], ["Si", 0.8331, 0.0008, 0.0554], ["Si", 0.6662, 0.167, 0.0556], ["Si", 0.8331, 0.5001, 0.0549], ["Si", 0.9996, 0.8335, 0.0555], ["Si", 0.9995, 0.3339, 0.0554], ["C", 0.1667, 0.5, 0.0697], ["C", 0.3333, 0.8333, 0.0697], ["C", 0.1667, 1.0, 0.0697], ["C", 0.3333, 0.3333, 0.0697], ["C", 0.5, 0.6667, 0.0697], ["C", 0.5, 0.1667, 0.0697], ["C", 0.6667, 0.5, 0.0697], ["C", 0.8333, 0.8333, 0.0697], ["C", 0.6667, 1.0, 0.0697], ["C", 0.8333, 0.3333, 0.0697], ["C", 0.0, 0.6667, 0.0697], ["C", 0.0, 0.1667, 0.0697], ["Si", 0.1667, 0.5, 0.1116], ["Si", 0.3333, 0.8333, 0.1116], ["Si", 0.1667, 1.0, 0.1116], ["Si", 0.3333, 0.3333, 0.1116], ["Si", 0.5, 0.6667, 0.1116], ["Si", 0.5, 0.1667, 0.1116], ["Si", 0.6667, 0.5, 0.1116], ["Si", 0.8333, 0.8333, 0.1116], ["Si", 0.6667, 1.0, 0.1116], ["Si", 0.8333, 0.3333, 0.1116], ["Si", 0.0, 0.6667, 0.1116], ["Si", 0.0, 0.1667, 0.1116], ["C", 0.1667, 0.6667, 0.1256], ["C", 0.3333, 0.0, 0.1256], ["C", 0.1667, 0.1667, 0.1256], ["C", 0.3333, 0.5, 0.1256], ["C", 0.5, 0.8333, 0.1256], ["C", 0.5, 0.3333, 0.1256], ["C", 0.6667, 0.6667, 0.1256], ["C", 0.8333, 0.0, 0.1256], ["C", 0.6667, 0.1667, 0.1256], ["C", 0.8333, 0.5, 0.1256], ["C", 0.0, 0.8333, 0.1256], ["C", 0.0, 0.3333, 0.1256], ["Si", 0.1667, 0.6667, 0.1675], ["Si", 0.3333, 0.0, 0.1675], ["Si", 0.1667, 0.1667, 0.1675], ["Si", 0.3333, 0.5, 0.1675], ["Si", 0.5, 0.8333, 0.1675], ["Si", 0.5, 0.3333, 0.1675], ["Si", 0.6667, 0.6667, 0.1675], ["Si", 0.8333, 0.0, 0.1675], ["Si", 0.6667, 0.1667, 0.1675], ["Si", 0.8333, 0.5, 0.1675], ["Si", 0.0, 0.8333, 0.1675], ["Si", 0.0, 0.3333, 0.1675], ["C", 1.0, 0.5, 0.1813], ["C", 0.1667, 0.8333, 0.1813], ["C", 0.0, 0.0, 0.1813], ["C", 0.1667, 0.3333, 0.1813], ["C", 0.3333, 0.6667, 0.1813], ["C", 0.3333, 0.1667, 0.1813], ["C", 0.5, 0.5, 0.1813], ["C", 0.6667, 0.8333, 0.1813], ["C", 0.5, 1.0, 0.1813], ["C", 0.6667, 0.3333, 0.1813], ["C", 0.8333, 0.6667, 0.1813], ["C", 0.8333, 0.1667, 0.1813], ["Si", 1.0, 0.5, 0.2233], ["Si", 0.1667, 0.8333, 0.2233], ["Si", 0.0, 0.0, 0.2233], ["Si", 0.1667, 0.3333, 0.2233], ["Si", 0.3333, 0.6667, 0.2233], ["Si", 0.3333, 0.1667, 0.2233], ["Si", 0.5, 0.5, 0.2233], ["Si", 0.6667, 0.8333, 0.2233], ["Si", 0.5, 1.0, 0.2233], ["Si", 0.6667, 0.3333, 0.2233], ["Si", 0.8333, 0.6667, 0.2233], ["Si", 0.8333, 0.1667, 0.2233], ["C", 0.1667, 0.6667, 0.2373], ["C", 0.3333, 0.0, 0.2373], ["C", 0.1667, 0.1667, 0.2373], ["C", 0.3333, 0.5, 0.2373], ["C", 0.5, 0.8333, 0.2373], ["C", 0.5, 0.3333, 0.2373], ["C", 0.6667, 0.6667, 0.2373], ["C", 0.8333, 0.0, 0.2373], ["C", 0.6667, 0.1667, 0.2373], ["C", 0.8333, 0.5, 0.2373], ["C", 0.0, 0.8333, 0.2373], ["C", 0.0, 0.3333, 0.2373], ["H", 0.1667, 0.6667, 0.261], ["H", 0.3333, 0.0, 0.261], ["H", 0.1667, 0.1667, 0.261], ["H", 0.3333, 0.5, 0.261], ["H", 0.5, 0.8333, 0.261], ["H", 0.5, 0.3333, 0.261], ["H", 0.6667, 0.6667, 0.261], ["H", 0.8333, 0.0, 0.261], ["H", 0.6667, 0.1667, 0.261], ["H", 0.8333, 0.5, 0.261], ["H", 0.0, 0.8333, 0.261], ["H", 0.0, 0.3333, 0.261], ["Ga", 0.0014, 0.7995, 0.8831], ["Ga", 0.98, 0.5871, 0.8324], ["O", 0.2767, 0.2242, 0.907], ["O", 0.7735, 0.2059, 0.6953], ["Ga", 0.543, 0.5837, 0.8813], ["Ga", 0.519, 0.6731, 0.6684], ["O", 0.1413, 0.981, 0.867], ["O", 0.2116, 0.9177, 0.7588], ["O", 0.3573, 0.514, 0.8669], ["Ga", 0.6573, 0.2482, 0.7185], ["O", 0.6942, 0.9674, 0.7461], ["Ga", 0.8202, 0.8248, 0.9442], ["O", 0.1855, 0.0579, 0.8058], ["O", 0.5787, 0.7191, 0.9123], ["O", 0.0045, 0.3001, 0.7485], ["O", 0.8775, 0.8812, 0.8157], ["O", 0.9958, 0.1911, 0.8584], ["O", 0.3275, 0.6868, 0.9669], ["Ga", 0.8705, 0.5867, 0.7235], ["O", 0.8836, 0.6545, 0.8564], ["Ga", 0.7756, 0.1247, 0.7709], ["O", 0.4883, 0.595, 0.7628], ["O", 0.1618, 0.6291, 0.8441], ["O", 0.4789, 0.2591, 0.77], ["O", 0.4537, 0.7356, 0.8104], ["O", 0.0435, 0.741, 0.8048], ["O", 0.5826, 0.4444, 0.892], ["O", 0.3365, 0.6597, 0.6464], ["O", 0.6142, 0.5418, 0.8168], ["Ga", 0.0007, 0.3389, 0.943], ["O", 0.5898, 0.585, 0.6958], ["O", 0.8406, 0.6829, 0.6454], ["O", 0.0027, 0.5182, 0.6418], ["O", 0.6745, 0.7493, 0.8624], ["O", 0.8847, 0.4399, 0.805], ["Ga", 0.6367, 0.8863, 0.8851], ["O", 0.9202, 0.8755, 0.9091], ["O", 0.287, 0.3697, 0.8077], ["O", 0.2785, 0.6322, 0.9149], ["O", 0.5383, 0.1813, 0.9119], ["Ga", 0.6475, 0.1367, 0.9383], ["O", 0.9402, 0.1579, 0.7946], ["Y", 0.4727, 0.4084, 0.7349], ["Ga", 0.7628, 0.7034, 0.8337], ["O", 0.1957, 0.1927, 0.7504], ["O", 0.7323, 0.2843, 0.8568], ["Ga", 0.5783, 0.2769, 0.8765], ["O", 0.6519, 0.3132, 0.9621], ["O", 0.5109, 0.5083, 0.6442], ["Y", 0.7788, 0.0194, 0.6766], ["O", 0.7201, 0.061, 0.9066], ["Y", 0.375, 0.036, 0.6774], ["Ga", 0.9669, 0.439, 0.7681], ["Ga", 0.448, 0.6636, 0.9421], ["O", 0.5079, 0.0093, 0.6445], ["O", 0.8712, 0.8927, 0.6975], ["Ga", 0.319, 0.5843, 0.7495], ["O", 0.9455, 0.906, 0.7537], ["O", 0.3191, 0.1644, 0.6439], ["O", 0.159, 0.8249, 0.6455], ["O", 0.8217, 0.6716, 0.9626], ["Ga", 0.1326, 0.2926, 0.7804], ["O", 0.3746, 0.9472, 0.8212], ["O", 0.0351, 0.1752, 0.6956], ["Ga", 0.9759, 0.8345, 0.6703], ["O", 0.9893, 0.9884, 0.9629], ["O", 0.1488, 0.332, 0.9624], ["Ga", 0.0483, 0.0375, 0.7231], ["Y", 0.6399, 0.2923, 0.8061], ["O", 0.7566, 0.2905, 0.7566], ["O", 0.7199, 0.0069, 0.8491], ["O", 0.1259, 0.7822, 0.9082], ["O", 0.4574, 0.8373, 0.8682], ["O", 0.5088, 0.2862, 0.6983], ["Ga", 0.1679, 0.689, 0.9388], ["Ga", 0.8914, 0.0536, 0.83], ["O", 0.85, 0.1972, 0.6427], ["Ga", 0.1684, 0.6522, 0.6672], ["Ga", 0.8673, 0.3647, 0.6684], ["Ga", 0.0224, 0.8885, 0.7894], ["O", 0.3187, 0.1539, 0.9638], ["O", 0.7806, 0.4491, 0.6948], ["Ga", 0.1723, 0.7853, 0.7282], ["O", 0.2799, 0.7997, 0.6948], ["O", 0.4803, 0.5179, 0.9621], ["Ga", 0.5388, 0.9234, 0.8287], ["O", 0.1704, 0.835, 0.9637], ["O", 0.6813, 0.352, 0.6442], ["Y", 0.2348, 0.2716, 0.8633], ["O", 0.0249, 0.6062, 0.7464], ["O", 0.5128, 0.9998, 0.9632], ["O", 0.0544, 0.4775, 0.6906], ["O", 0.6598, 0.8279, 0.6439], ["Ga", 0.842, 0.2122, 0.8785], ["O", 0.9622, 0.3509, 0.9052], ["O", 0.3472, 0.7686, 0.7489], ["Ga", 0.0927, 0.3551, 0.7112], ["Ga", 0.1558, 0.1636, 0.6637], ["Y", 0.4773, 0.332, 0.9354], ["Ga", 0.2812, 0.0276, 0.8393], ["Ga", 0.2951, 0.1108, 0.7707], ["O", 0.7189, 0.5664, 0.7451], ["Ga", 0.5111, 0.903, 0.728], ["O", 0.2906, 0.4624, 0.7187], ["O", 0.6374, 0.0843, 0.8001], ["O", 0.4945, 0.0592, 0.7203], ["Y", 0.1626, 0.0086, 0.929], ["Y", 0.2521, 0.7482, 0.7965], ["O", 0.1704, 0.3222, 0.6441], ["Ga", 0.453, 0.5584, 0.8056], ["O", 0.8292, 0.1904, 0.9624], ["O", 0.4322, 0.2186, 0.8469], ["O", 0.6626, 0.8279, 0.9634], ["O", 0.0249, 0.5159, 0.9616], ["Ga", 0.2939, 0.6535, 0.8738], ["O", 0.1663, 0.0301, 0.6922], ["O", 0.0094, 0.741, 0.7019], ["O", 0.5687, 0.8192, 0.6988], ["Ga", 0.6225, 0.4521, 0.672], ["O", 0.9991, 0.9983, 0.6437], ["O", 0.1758, 0.512, 0.7792], ["Y", 0.7148, 0.7676, 0.7343]]}, "structure_after_r2scan": {"lattice_angstrom": [[9.228, 5.328, 0.0], [-9.228, 5.328, 0.0], [0.0, 0.0, 45.107]], "sites_fractional": [["Si", 0.0017, 0.5022, 0.6061], ["Si", 0.167, 0.8327, 0.6086], ["Si", 0.9996, 0.998, 0.6066], ["Si", 0.1687, 0.3308, 0.6085], ["Si", 0.3364, 0.6642, 0.6085], ["Si", 0.3327, 0.1648, 0.6076], ["Si", 0.5026, 0.4985, 0.6074], ["Si", 0.6656, 0.8299, 0.6072], ["Si", 0.5036, 0.0004, 0.6086], ["Si", 0.6694, 0.3342, 0.6076], ["Si", 0.836, 0.6682, 0.6091], ["Si", 0.8377, 0.1726, 0.6069], ["C", 0.171, 0.6683, 0.5944], ["C", 0.3346, 0.9988, 0.5945], ["C", 0.1665, 0.1646, 0.5934], ["C", 0.3353, 0.4986, 0.5944], ["C", 0.5003, 0.8318, 0.5942], ["C", 0.5007, 0.3316, 0.5942], ["C", 0.6688, 0.6656, 0.5938], ["C", 0.833, 0.0003, 0.5944], ["C", 0.6686, 0.1676, 0.5937], ["C", 0.8344, 0.5016, 0.5936], ["C", 0.0013, 0.8327, 0.5939], ["C", 0.0048, 0.3364, 0.5934], ["Si", 0.168, 0.6673, 0.552], ["Si", 0.3333, 0.9995, 0.5523], ["Si", 0.1666, 0.1662, 0.5517], ["Si", 0.3335, 0.4998, 0.5521], ["Si", 0.4996, 0.8328, 0.5521], ["Si", 0.5001, 0.3329, 0.552], ["Si", 0.6672, 0.6663, 0.5519], ["Si", 0.8329, 1.0, 0.5519], ["Si", 0.6667, 0.1669, 0.5519], ["Si", 0.8331, 0.5004, 0.5518], ["Si", 0.0002, 0.833, 0.5519], ["Si", 0.0011, 0.3339, 0.5517], ["C", 0.1667, 0.5, 0.5379], ["C", 0.3333, 0.8333, 0.5379], ["C", 0.1667, 1.0, 0.5379], ["C", 0.3333, 0.3333, 0.5379], ["C", 0.5, 0.6667, 0.5379], ["C", 0.5, 0.1667, 0.5379], ["C", 0.6667, 0.5, 0.5379], ["C", 0.8333, 0.8333, 0.5379], ["C", 0.6667, 1.0, 0.5379], ["C", 0.8333, 0.3333, 0.5379], ["C", 0.0, 0.6667, 0.5379], ["C", 0.0, 0.1667, 0.5379], ["Si", 0.1667, 0.5, 0.4959], ["Si", 0.3333, 0.8333, 0.4959], ["Si", 0.1667, 1.0, 0.4959], ["Si", 0.3333, 0.3333, 0.4959], ["Si", 0.5, 0.6667, 0.4959], ["Si", 0.5, 0.1667, 0.4959], ["Si", 0.6667, 0.5, 0.4959], ["Si", 0.8333, 0.8333, 0.4959], ["Si", 0.6667, 1.0, 0.4959], ["Si", 0.8333, 0.3333, 0.4959], ["Si", 0.0, 0.6667, 0.4959], ["Si", 0.0, 0.1667, 0.4959], ["C", 0.1667, 0.6667, 0.4819], ["C", 0.3333, 0.0, 0.4819], ["C", 0.1667, 0.1667, 0.4819], ["C", 0.3333, 0.5, 0.4819], ["C", 0.5, 0.8333, 0.4819], ["C", 0.5, 0.3333, 0.4819], ["C", 0.6667, 0.6667, 0.4819], ["C", 0.8333, 0.0, 0.4819], ["C", 0.6667, 0.1667, 0.4819], ["C", 0.8333, 0.5, 0.4819], ["C", 0.0, 0.8333, 0.4819], ["C", 0.0, 0.3333, 0.4819], ["Si", 0.1667, 0.6667, 0.4401], ["Si", 0.3333, 0.0, 0.4401], ["Si", 0.1667, 0.1667, 0.4401], ["Si", 0.3333, 0.5, 0.4401], ["Si", 0.5, 0.8333, 0.4401], ["Si", 0.5, 0.3333, 0.4401], ["Si", 0.6667, 0.6667, 0.4401], ["Si", 0.8333, 0.0, 0.4401], ["Si", 0.6667, 0.1667, 0.4401], ["Si", 0.8333, 0.5, 0.4401], ["Si", 0.0, 0.8333, 0.4401], ["Si", 0.0, 0.3333, 0.4401], ["C", 1.0, 0.5, 0.4262], ["C", 0.1667, 0.8333, 0.4262], ["C", 0.0, 0.0, 0.4262], ["C", 0.1667, 0.3333, 0.4262], ["C", 0.3333, 0.6667, 0.4262], ["C", 0.3333, 0.1667, 0.4262], ["C", 0.5, 0.5, 0.4262], ["C", 0.6667, 0.8333, 0.4262], ["C", 0.5, 1.0, 0.4262], ["C", 0.6667, 0.3333, 0.4262], ["C", 0.8333, 0.6667, 0.4262], ["C", 0.8333, 0.1667, 0.4262], ["Si", 1.0, 0.5, 0.3843], ["Si", 0.1667, 0.8333, 0.3843], ["Si", 0.0, 0.0, 0.3843], ["Si", 0.1667, 0.3333, 0.3843], ["Si", 0.3333, 0.6667, 0.3843], ["Si", 0.3333, 0.1667, 0.3843], ["Si", 0.5, 0.5, 0.3843], ["Si", 0.6667, 0.8333, 0.3843], ["Si", 0.5, 1.0, 0.3843], ["Si", 0.6667, 0.3333, 0.3843], ["Si", 0.8333, 0.6667, 0.3843], ["Si", 0.8333, 0.1667, 0.3843], ["C", 0.1667, 0.6667, 0.3703], ["C", 0.3333, 0.0, 0.3703], ["C", 0.1667, 0.1667, 0.3703], ["C", 0.3333, 0.5, 0.3703], ["C", 0.5, 0.8333, 0.3703], ["C", 0.5, 0.3333, 0.3703], ["C", 0.6667, 0.6667, 0.3703], ["C", 0.8333, 0.0, 0.3703], ["C", 0.6667, 0.1667, 0.3703], ["C", 0.8333, 0.5, 0.3703], ["C", 0.0, 0.8333, 0.3703], ["C", 0.0, 0.3333, 0.3703], ["H", 0.1667, 0.6667, 0.3466], ["H", 0.3333, 0.0, 0.3466], ["H", 0.1667, 0.1667, 0.3466], ["H", 0.3333, 0.5, 0.3466], ["H", 0.5, 0.8333, 0.3466], ["H", 0.5, 0.3333, 0.3466], ["H", 0.6667, 0.6667, 0.3466], ["H", 0.8333, 0.0, 0.3466], ["H", 0.6667, 0.1667, 0.3466], ["H", 0.8333, 0.5, 0.3466], ["H", 0.0, 0.8333, 0.3466], ["H", 0.0, 0.3333, 0.3466], ["Si", 0.0024, 0.5031, 0.9991], ["Si", 0.1665, 0.8335, 0.0003], ["Si", 0.9973, 0.9979, 0.9995], ["Si", 0.1622, 0.3316, 0.9988], ["Si", 0.3311, 0.6693, 0.0028], ["Si", 0.3289, 0.1621, 0.0001], ["Si", 0.4952, 0.5029, 0.9995], ["Si", 0.6641, 0.8321, 0.0002], ["Si", 0.5007, 0.9989, 0.9994], ["Si", 0.6642, 0.3294, 0.9985], ["Si", 0.8299, 0.6651, 0.9989], ["Si", 0.8299, 0.1688, 0.9997], ["C", 0.1639, 0.6671, 0.0147], ["C", 0.3337, 0.999, 0.0139], ["C", 0.1636, 0.1657, 0.0132], ["C", 0.3288, 0.4989, 0.0138], ["C", 0.5002, 0.8337, 0.0147], ["C", 0.4977, 0.3344, 0.0122], ["C", 0.6642, 0.6656, 0.0139], ["C", 0.8315, 0.0012, 0.0128], ["C", 0.6648, 0.1661, 0.0141], ["C", 0.8324, 0.4988, 0.012], ["C", 0.9981, 0.8321, 0.0136], ["C", 0.9978, 0.3342, 0.0133], ["Si", 0.1655, 0.6665, 0.0562], ["Si", 0.3336, 0.9997, 0.0556], ["Si", 0.1658, 0.1663, 0.0554], ["Si", 0.3324, 0.4992, 0.0558], ["Si", 0.5006, 0.8338, 0.0561], ["Si", 0.4998, 0.3338, 0.0551], ["Si", 0.6661, 0.6662, 0.0556], ["Si", 0.833, 0.0003, 0.0554], ["Si", 0.6663, 0.1665, 0.0557], ["Si", 0.8333, 0.4996, 0.0549], ["Si", 0.9997, 0.8331, 0.0555], ["Si", 0.9994, 0.3335, 0.0555], ["C", 0.1667, 0.5, 0.0697], ["C", 0.3333, 0.8333, 0.0697], ["C", 0.1667, 1.0, 0.0697], ["C", 0.3333, 0.3333, 0.0697], ["C", 0.5, 0.6667, 0.0697], ["C", 0.5, 0.1667, 0.0697], ["C", 0.6667, 0.5, 0.0697], ["C", 0.8333, 0.8333, 0.0697], ["C", 0.6667, 1.0, 0.0697], ["C", 0.8333, 0.3333, 0.0697], ["C", 0.0, 0.6667, 0.0697], ["C", 0.0, 0.1667, 0.0697], ["Si", 0.1667, 0.5, 0.1116], ["Si", 0.3333, 0.8333, 0.1116], ["Si", 0.1667, 1.0, 0.1116], ["Si", 0.3333, 0.3333, 0.1116], ["Si", 0.5, 0.6667, 0.1116], ["Si", 0.5, 0.1667, 0.1116], ["Si", 0.6667, 0.5, 0.1116], ["Si", 0.8333, 0.8333, 0.1116], ["Si", 0.6667, 1.0, 0.1116], ["Si", 0.8333, 0.3333, 0.1116], ["Si", 0.0, 0.6667, 0.1116], ["Si", 0.0, 0.1667, 0.1116], ["C", 0.1667, 0.6667, 0.1256], ["C", 0.3333, 0.0, 0.1256], ["C", 0.1667, 0.1667, 0.1256], ["C", 0.3333, 0.5, 0.1256], ["C", 0.5, 0.8333, 0.1256], ["C", 0.5, 0.3333, 0.1256], ["C", 0.6667, 0.6667, 0.1256], ["C", 0.8333, 0.0, 0.1256], ["C", 0.6667, 0.1667, 0.1256], ["C", 0.8333, 0.5, 0.1256], ["C", 0.0, 0.8333, 0.1256], ["C", 0.0, 0.3333, 0.1256], ["Si", 0.1667, 0.6667, 0.1675], ["Si", 0.3333, 0.0, 0.1675], ["Si", 0.1667, 0.1667, 0.1675], ["Si", 0.3333, 0.5, 0.1675], ["Si", 0.5, 0.8333, 0.1675], ["Si", 0.5, 0.3333, 0.1675], ["Si", 0.6667, 0.6667, 0.1675], ["Si", 0.8333, 0.0, 0.1675], ["Si", 0.6667, 0.1667, 0.1675], ["Si", 0.8333, 0.5, 0.1675], ["Si", 0.0, 0.8333, 0.1675], ["Si", 0.0, 0.3333, 0.1675], ["C", 1.0, 0.5, 0.1813], ["C", 0.1667, 0.8333, 0.1813], ["C", 0.0, 0.0, 0.1813], ["C", 0.1667, 0.3333, 0.1813], ["C", 0.3333, 0.6667, 0.1813], ["C", 0.3333, 0.1667, 0.1813], ["C", 0.5, 0.5, 0.1813], ["C", 0.6667, 0.8333, 0.1813], ["C", 0.5, 1.0, 0.1813], ["C", 0.6667, 0.3333, 0.1813], ["C", 0.8333, 0.6667, 0.1813], ["C", 0.8333, 0.1667, 0.1813], ["Si", 1.0, 0.5, 0.2233], ["Si", 0.1667, 0.8333, 0.2233], ["Si", 0.0, 0.0, 0.2233], ["Si", 0.1667, 0.3333, 0.2233], ["Si", 0.3333, 0.6667, 0.2233], ["Si", 0.3333, 0.1667, 0.2233], ["Si", 0.5, 0.5, 0.2233], ["Si", 0.6667, 0.8333, 0.2233], ["Si", 0.5, 1.0, 0.2233], ["Si", 0.6667, 0.3333, 0.2233], ["Si", 0.8333, 0.6667, 0.2233], ["Si", 0.8333, 0.1667, 0.2233], ["C", 0.1667, 0.6667, 0.2373], ["C", 0.3333, 0.0, 0.2373], ["C", 0.1667, 0.1667, 0.2373], ["C", 0.3333, 0.5, 0.2373], ["C", 0.5, 0.8333, 0.2373], ["C", 0.5, 0.3333, 0.2373], ["C", 0.6667, 0.6667, 0.2373], ["C", 0.8333, 0.0, 0.2373], ["C", 0.6667, 0.1667, 0.2373], ["C", 0.8333, 0.5, 0.2373], ["C", 0.0, 0.8333, 0.2373], ["C", 0.0, 0.3333, 0.2373], ["H", 0.1667, 0.6667, 0.261], ["H", 0.3333, 0.0, 0.261], ["H", 0.1667, 0.1667, 0.261], ["H", 0.3333, 0.5, 0.261], ["H", 0.5, 0.8333, 0.261], ["H", 0.5, 0.3333, 0.261], ["H", 0.6667, 0.6667, 0.261], ["H", 0.8333, 0.0, 0.261], ["H", 0.6667, 0.1667, 0.261], ["H", 0.8333, 0.5, 0.261], ["H", 0.0, 0.8333, 0.261], ["H", 0.0, 0.3333, 0.261], ["Ga", 0.005, 0.7891, 0.8835], ["Ga", 0.9845, 0.5719, 0.8329], ["O", 0.2798, 0.2109, 0.907], ["O", 0.7819, 0.1929, 0.6961], ["Ga", 0.5463, 0.5697, 0.8815], ["Ga", 0.5254, 0.6627, 0.668], ["O", 0.1418, 0.9677, 0.8661], ["O", 0.2147, 0.8989, 0.7588], ["O", 0.3603, 0.4989, 0.8672], ["Ga", 0.6616, 0.2324, 0.7185], ["O", 0.6963, 0.9498, 0.7465], ["Ga", 0.8196, 0.8185, 0.9443], ["O", 0.1898, 0.0395, 0.8055], ["O", 0.5826, 0.7055, 0.9125], ["O", 0.0083, 0.284, 0.7492], ["O", 0.8829, 0.8645, 0.8162], ["O", 0.9988, 0.1741, 0.8592], ["O", 0.3303, 0.6837, 0.9666], ["Ga", 0.8735, 0.5717, 0.7236], ["O", 0.8892, 0.6399, 0.8571], ["Ga", 0.7806, 0.1079, 0.7709], ["O", 0.4933, 0.58, 0.7631], ["O", 0.1665, 0.615, 0.8444], ["O", 0.4823, 0.2412, 0.7704], ["O", 0.4569, 0.7177, 0.8108], ["O", 0.0467, 0.7229, 0.8048], ["O", 0.5836, 0.4287, 0.8917], ["O", 0.3369, 0.6533, 0.6462], ["O", 0.6183, 0.5254, 0.8172], ["Ga", 0.0019, 0.3348, 0.9433], ["O", 0.5933, 0.5711, 0.6961], ["O", 0.8422, 0.6775, 0.6455], ["O", 0.0038, 0.5125, 0.6427], ["O", 0.6801, 0.7335, 0.8627], ["O", 0.8892, 0.4225, 0.8059], ["Ga", 0.643, 0.8721, 0.8854], ["O", 0.9222, 0.8645, 0.9093], ["O", 0.2909, 0.3537, 0.8074], ["O", 0.282, 0.6226, 0.915], ["O", 0.5414, 0.1695, 0.9124], ["Ga", 0.6503, 0.1265, 0.9387], ["O", 0.9448, 0.1409, 0.7952], ["Y", 0.4772, 0.393, 0.7357], ["Ga", 0.7676, 0.6865, 0.8341], ["O", 0.198, 0.1738, 0.7506], ["O", 0.7324, 0.2656, 0.857], ["Ga", 0.5793, 0.2609, 0.8768], ["O", 0.6527, 0.31, 0.9625], ["O", 0.5117, 0.5017, 0.6442], ["Y", 0.7879, 0.0082, 0.6759], ["O", 0.722, 0.0464, 0.9069], ["Y", 0.3759, 0.0247, 0.6772], ["Ga", 0.971, 0.4235, 0.7688], ["Ga", 0.4531, 0.6576, 0.9428], ["O", 0.5074, 0.0026, 0.6444], ["O", 0.876, 0.8796, 0.6975], ["Ga", 0.3235, 0.5686, 0.7501], ["O", 0.9483, 0.8894, 0.7539], ["O", 0.3209, 0.1592, 0.6442], ["O", 0.157, 0.8232, 0.6458], ["O", 0.8215, 0.667, 0.9629], ["Ga", 0.1359, 0.2731, 0.7804], ["O", 0.3788, 0.9298, 0.8219], ["O", 0.0398, 0.1628, 0.6961], ["Ga", 0.987, 0.8252, 0.6697], ["O", 0.9876, 0.983, 0.9628], ["O", 0.1492, 0.3279, 0.9626], ["Ga", 0.0497, 0.0198, 0.7228], ["Y", 0.6446, 0.2727, 0.8065], ["O", 0.7604, 0.2735, 0.7572], ["O", 0.7245, 0.9902, 0.8493], ["O", 0.1314, 0.7753, 0.9087], ["O", 0.4635, 0.8211, 0.8684], ["O", 0.5124, 0.2725, 0.6989], ["Ga", 0.174, 0.6837, 0.9394], ["Ga", 0.8964, 0.0371, 0.8305], ["O", 0.8503, 0.1903, 0.643], ["Ga", 0.1715, 0.6371, 0.6675], ["Ga", 0.8725, 0.3526, 0.6687], ["Ga", 0.0259, 0.8709, 0.7893], ["O", 0.3187, 0.1498, 0.9641], ["O", 0.7838, 0.4335, 0.695], ["Ga", 0.1741, 0.7671, 0.7282], ["O", 0.2809, 0.7861, 0.6946], ["O", 0.4808, 0.5101, 0.9623], ["Ga", 0.543, 0.9056, 0.829], ["O", 0.171, 0.8296, 0.9639], ["O", 0.68, 0.3435, 0.6442], ["Y", 0.2381, 0.2547, 0.8637], ["O", 0.0265, 0.5883, 0.7464], ["O", 0.5131, 0.995, 0.9636], ["O", 0.0596, 0.4637, 0.691], ["O", 0.6602, 0.8212, 0.6438], ["Ga", 0.8447, 0.1968, 0.8788], ["O", 0.9605, 0.3383, 0.9053], ["O", 0.3512, 0.7523, 0.7487], ["Ga", 0.0961, 0.3411, 0.7119], ["Ga", 0.1578, 0.1562, 0.6634], ["Y", 0.4807, 0.3235, 0.9359], ["Ga", 0.2843, 0.0112, 0.8391], ["Ga", 0.2989, 0.0924, 0.7704], ["O", 0.7224, 0.5517, 0.7453], ["Ga", 0.5148, 0.8876, 0.7277], ["O", 0.2931, 0.444, 0.7198], ["O", 0.6425, 0.0661, 0.8004], ["O", 0.4987, 0.0439, 0.7199], ["Y", 0.1625, 0.9989, 0.9303], ["Y", 0.2566, 0.7326, 0.7966], ["O", 0.1707, 0.3163, 0.6444], ["Ga", 0.4577, 0.5416, 0.8057], ["O", 0.8297, 0.1867, 0.9624], ["O", 0.4341, 0.2015, 0.8471], ["O", 0.6604, 0.8218, 0.9633], ["O", 0.0263, 0.5112, 0.9616], ["Ga", 0.2985, 0.6391, 0.8739], ["O", 0.1668, 0.0157, 0.6916], ["O", 0.0112, 0.7271, 0.7023], ["O", 0.5739, 0.8049, 0.6988], ["Ga", 0.624, 0.4387, 0.6723], ["O", 0.9977, 0.9941, 0.644], ["O", 0.1794, 0.4977, 0.7796], ["Y", 0.7182, 0.7523, 0.7338]]}, "definitions": "The barrier for holes is the channel's valence edge less the insulator's, and that for electrons is the insulator's conduction edge less the channel's. By our own rule, the glass's valence edge passes over one filled level for every 20 anions, which in oxides usually puts it 0.2 to 0.7 eV under the highest, and with nitrogen can put it further. Its conduction edge passes over up to as many empty levels that are spread over fewer than ten atoms.", "run_times": ["r²SCAN and HSE06 on the channel's crystal (8 atoms): 8 s on 16 vCPUs (Intel Xeon).", "melt, quench and vibrations of the glass with PET-MAD, 6 runs (115 atoms): 2,628 to 3,649 s each on 4 vCPUs (AMD EPYC).", "r²SCAN relaxation of the glass in the DFT code, 6 runs (115 atoms): 201 to 495 s each on 16 vCPUs (AMD EPYC).", "levels of the glass in the DFT code, once with HSE06 and twice with dielectric-dependent PBE0, 6 runs (115 atoms): 337 to 720 s each on 16 vCPUs (AMD EPYC, Intel Xeon).", "melt and quench of the insulator on the channel with PET-MAD, 10 runs (290 atoms): 922 to 2,037 s each on 16 vCPUs (AMD EPYC, Intel Xeon).", "r²SCAN relaxation of the stack in the DFT code, 10 runs (386 atoms): 173 to 498 s each on 16 vCPUs (AMD EPYC, Intel Xeon)."]}